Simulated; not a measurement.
{"material": "amorphous Hf₀.₇Sn₀.₃O₂ on 4H-SiC", "family": "amorphous insulators on GaN and silicon carbide", "design": {"channel": "4H-SiC", "host": "Hf", "guest": "Sn", "share": 0.3, "nitrogen": 0}, "what": "one periodic stack of amorphous Hf₀.₇Sn₀.₃O₂ and 4H-SiC(0001), with two interfaces", "formula": "Hf23Sn10C120H24O78Si120", "method": "Quenched from the melt with the learned potential PET-MAD, and partly relaxed in r²SCAN with the channel's inner planes held. The barriers use this stack's line-up, HSE06 edges for the channel, and dielectric-dependent PBE0 edges for the vibrating glass. The channel is two mirrored halves, whose backs are capped with hydrogen and face each other across a gap.", "check_against_measurements": {"summary": "Barriers for holes were compared with 18 photoemission values from three groups, mostly of simple oxides on GaN. A change of insulator within one group's values was 0.63 eV off, against 1.03 eV for predicting no change, but among the metal oxides alone it was hardly better than predicting no change. Barriers for electrons failed the same check (1.6 eV off, no better than no change), and oxynitrides, the interface's own dipole and the other properties are unchecked.", "properties": {"barrier for holes": {"bar": "missed, with an error in a change of 0.63 eV, where 0.5 was allowed and predicting no change gives 1.03", "least_change_taken_as_resolved": "0.65 eV"}}, "failed": {"barrier for electrons": "an error in a change of 1.63 eV, against a bar of 0.50 and 1.60 for predicting no change"}}, "known_limit": "Against 12 measured cases on GaN and SiC, ten of this method's conduction edges were within about 0.8 eV, as often high as low. MgO's was about 3 eV too low, and that of an oxide of Al and Ti 1.5 eV too high. So a change in the barrier for electrons between insulators was no better than predicting none.", "caveats": ["By our own rule, a cell is partly crystallised if its cations' strongest Bragg peak is over half a perfect crystal's. Glassy ones have 0.15 to 0.4 of it, and some lie between.", "The hybrid's gaps of these glasses can miss those of real films by about 2 eV either way. Silica's is 9.9 eV against a measured 8.9 (Afanas'ev and Stesmans, 2000), and MgO's barriers on GaN are 2.3 eV for holes and 0.1 for electrons, against a measured 1.2 and 2.8 (Supardan and colleagues, 2019)."], "against_photoemission": "This very pair wasn't compared. In the check's HfO₂ on 4H-SiC, the insulator's conduction edge over the channel's valence edge is 0.23 eV above one group's measured value, and the barrier for holes is 0.57 eV above one group's measured value. This design may miss by another amount.", "quench_ps": 13.8, "partly_crystallised": false, "strongest_bragg_peak_of_the_cations": 0.316, "barriers_ev": {"electrons": 0.162, "holes": 1.671}, "r2scan_gap_at_one_k_point_ev": 1.156, "largest_force_left_ev_angstrom": 0.509, "structure_from_learned_potential": {"lattice_angstrom": [[9.228, 5.328, 0.0], [-9.228, 5.328, 0.0], [0.0, 0.0, 45.615]], "sites_fractional": [["Si", 0.0009, 0.4984, 0.6016], ["Si", 0.1649, 0.8309, 0.6021], ["Si", 0.0044, 0.0005, 0.6015], ["Si", 0.1654, 0.3311, 0.6035], ["Si", 0.3332, 0.6707, 0.6023], ["Si", 0.3381, 0.1724, 0.6], ["Si", 0.5029, 0.507, 0.5999], ["Si", 0.6637, 0.8367, 0.5997], ["Si", 0.5006, 0.0014, 0.6017], ["Si", 0.669, 0.3349, 0.601], ["Si", 0.8327, 0.6748, 0.6015], ["Si", 0.8347, 0.1692, 0.6028], ["C", 0.1658, 0.6658, 0.5871], ["C", 0.3331, 0.0014, 0.5878], ["C", 0.1691, 0.1694, 0.5871], ["C", 0.3313, 0.5007, 0.5884], ["C", 0.4972, 0.8348, 0.5863], ["C", 0.5039, 0.3382, 0.5865], ["C", 0.6666, 0.6711, 0.5856], ["C", 0.8361, 0.0027, 0.5879], ["C", 0.6682, 0.1679, 0.5874], ["C", 0.8353, 0.5041, 0.5883], ["C", 0.0019, 0.835, 0.5867], ["C", 0.0014, 0.3332, 0.5875], ["Si", 0.1664, 0.6663, 0.5461], ["Si", 0.3329, 0.9998, 0.5463], ["Si", 0.1668, 0.1673, 0.546], ["Si", 0.3322, 0.4999, 0.5465], ["Si", 0.4989, 0.8333, 0.5457], ["Si", 0.5008, 0.3342, 0.5456], ["Si", 0.6667, 0.6675, 0.5453], ["Si", 0.8341, 0.0008, 0.5463], ["Si", 0.6671, 0.1667, 0.5462], ["Si", 0.834, 0.501, 0.5464], ["Si", 0.0004, 0.8335, 0.5459], ["Si", 0.0005, 0.3332, 0.5463], ["C", 0.1667, 0.5, 0.5319], ["C", 0.3333, 0.8333, 0.5319], ["C", 0.1667, 1.0, 0.5319], ["C", 0.3333, 0.3333, 0.5319], ["C", 0.5, 0.6667, 0.5319], ["C", 0.5, 0.1667, 0.5319], ["C", 0.6667, 0.5, 0.5319], ["C", 0.8333, 0.8333, 0.5319], ["C", 0.6667, 1.0, 0.5319], ["C", 0.8333, 0.3333, 0.5319], ["C", 0.0, 0.6667, 0.5319], ["C", 0.0, 0.1667, 0.5319], ["Si", 0.1667, 0.5, 0.4904], ["Si", 0.3333, 0.8333, 0.4904], ["Si", 0.1667, 1.0, 0.4904], ["Si", 0.3333, 0.3333, 0.4904], ["Si", 0.5, 0.6667, 0.4904], ["Si", 0.5, 0.1667, 0.4904], ["Si", 0.6667, 0.5, 0.4904], ["Si", 0.8333, 0.8333, 0.4904], ["Si", 0.6667, 1.0, 0.4904], ["Si", 0.8333, 0.3333, 0.4904], ["Si", 0.0, 0.6667, 0.4904], ["Si", 0.0, 0.1667, 0.4904], ["C", 0.1667, 0.6667, 0.4765], ["C", 0.3333, 0.0, 0.4765], ["C", 0.1667, 0.1667, 0.4765], ["C", 0.3333, 0.5, 0.4765], ["C", 0.5, 0.8333, 0.4765], ["C", 0.5, 0.3333, 0.4765], ["C", 0.6667, 0.6667, 0.4765], ["C", 0.8333, 0.0, 0.4765], ["C", 0.6667, 0.1667, 0.4765], ["C", 0.8333, 0.5, 0.4765], ["C", 0.0, 0.8333, 0.4765], ["C", 0.0, 0.3333, 0.4765], ["Si", 0.1667, 0.6667, 0.4352], ["Si", 0.3333, 0.0, 0.4352], ["Si", 0.1667, 0.1667, 0.4352], ["Si", 0.3333, 0.5, 0.4352], ["Si", 0.5, 0.8333, 0.4352], ["Si", 0.5, 0.3333, 0.4352], ["Si", 0.6667, 0.6667, 0.4352], ["Si", 0.8333, 0.0, 0.4352], ["Si", 0.6667, 0.1667, 0.4352], ["Si", 0.8333, 0.5, 0.4352], ["Si", 0.0, 0.8333, 0.4352], ["Si", 0.0, 0.3333, 0.4352], ["C", 1.0, 0.5, 0.4215], ["C", 0.1667, 0.8333, 0.4215], ["C", 0.0, 0.0, 0.4215], ["C", 0.1667, 0.3333, 0.4215], ["C", 0.3333, 0.6667, 0.4215], ["C", 0.3333, 0.1667, 0.4215], ["C", 0.5, 0.5, 0.4215], ["C", 0.6667, 0.8333, 0.4215], ["C", 0.5, 1.0, 0.4215], ["C", 0.6667, 0.3333, 0.4215], ["C", 0.8333, 0.6667, 0.4215], ["C", 0.8333, 0.1667, 0.4215], ["Si", 1.0, 0.5, 0.38], ["Si", 0.1667, 0.8333, 0.38], ["Si", 0.0, 0.0, 0.38], ["Si", 0.1667, 0.3333, 0.38], ["Si", 0.3333, 0.6667, 0.38], ["Si", 0.3333, 0.1667, 0.38], ["Si", 0.5, 0.5, 0.38], ["Si", 0.6667, 0.8333, 0.38], ["Si", 0.5, 1.0, 0.38], ["Si", 0.6667, 0.3333, 0.38], ["Si", 0.8333, 0.6667, 0.38], ["Si", 0.8333, 0.1667, 0.38], ["C", 0.1667, 0.6667, 0.3662], ["C", 0.3333, 0.0, 0.3662], ["C", 0.1667, 0.1667, 0.3662], ["C", 0.3333, 0.5, 0.3662], ["C", 0.5, 0.8333, 0.3662], ["C", 0.5, 0.3333, 0.3662], ["C", 0.6667, 0.6667, 0.3662], ["C", 0.8333, 0.0, 0.3662], ["C", 0.6667, 0.1667, 0.3662], ["C", 0.8333, 0.5, 0.3662], ["C", 0.0, 0.8333, 0.3662], ["C", 0.0, 0.3333, 0.3662], ["H", 0.1667, 0.6667, 0.3427], ["H", 0.3333, 0.0, 0.3427], ["H", 0.1667, 0.1667, 0.3427], ["H", 0.3333, 0.5, 0.3427], ["H", 0.5, 0.8333, 0.3427], ["H", 0.5, 0.3333, 0.3427], ["H", 0.6667, 0.6667, 0.3427], ["H", 0.8333, 0.0, 0.3427], ["H", 0.6667, 0.1667, 0.3427], ["H", 0.8333, 0.5, 0.3427], ["H", 0.0, 0.8333, 0.3427], ["H", 0.0, 0.3333, 0.3427], ["Si", 0.0017, 0.5003, 1.0], ["Si", 0.1629, 0.8337, 0.0005], ["Si", 0.9986, 0.0007, 0.0001], ["Si", 0.1615, 0.3268, 0.9973], ["Si", 0.3334, 0.673, 0.9998], ["Si", 0.3294, 0.1675, 1.0], ["Si", 0.4995, 0.4998, 0.0071], ["Si", 0.6626, 0.8361, 0.9988], ["Si", 0.5021, 0.0023, 0.9993], ["Si", 0.6693, 0.3379, 0.999], ["Si", 0.8348, 0.6673, 0.9999], ["Si", 0.8331, 0.1691, 0.9995], ["C", 0.1659, 0.6677, 0.0144], ["C", 0.3326, 0.0015, 0.0131], ["C", 0.1643, 0.1673, 0.0141], ["C", 0.3304, 0.4991, 0.0116], ["C", 0.499, 0.8344, 0.0145], ["C", 0.5, 0.3331, 0.0142], ["C", 0.6668, 0.6684, 0.0132], ["C", 0.831, 0.0001, 0.0133], ["C", 0.6671, 0.1708, 0.0135], ["C", 0.8354, 0.5021, 0.0138], ["C", 0.997, 0.834, 0.0144], ["C", 0.0023, 0.3345, 0.0136], ["Si", 0.1665, 0.6672, 0.0552], ["Si", 0.3331, 0.9999, 0.0547], ["Si", 0.1655, 0.1666, 0.055], ["Si", 0.3317, 0.4995, 0.0552], ["Si", 0.4999, 0.8342, 0.0551], ["Si", 0.5002, 0.3325, 0.0559], ["Si", 0.6674, 0.6678, 0.0556], ["Si", 0.8327, 0.0003, 0.0547], ["Si", 0.667, 0.1675, 0.0547], ["Si", 0.8344, 0.5003, 0.055], ["Si", 0.9997, 0.8334, 0.0553], ["Si", 0.0005, 0.3332, 0.0548], ["C", 0.1667, 0.5, 0.0689], ["C", 0.3333, 0.8333, 0.0689], ["C", 0.1667, 1.0, 0.0689], ["C", 0.3333, 0.3333, 0.0689], ["C", 0.5, 0.6667, 0.0689], ["C", 0.5, 0.1667, 0.0689], ["C", 0.6667, 0.5, 0.0689], ["C", 0.8333, 0.8333, 0.0689], ["C", 0.6667, 1.0, 0.0689], ["C", 0.8333, 0.3333, 0.0689], ["C", 0.0, 0.6667, 0.0689], ["C", 0.0, 0.1667, 0.0689], ["Si", 0.1667, 0.5, 0.1104], ["Si", 0.3333, 0.8333, 0.1104], ["Si", 0.1667, 1.0, 0.1104], ["Si", 0.3333, 0.3333, 0.1104], ["Si", 0.5, 0.6667, 0.1104], ["Si", 0.5, 0.1667, 0.1104], ["Si", 0.6667, 0.5, 0.1104], ["Si", 0.8333, 0.8333, 0.1104], ["Si", 0.6667, 1.0, 0.1104], ["Si", 0.8333, 0.3333, 0.1104], ["Si", 0.0, 0.6667, 0.1104], ["Si", 0.0, 0.1667, 0.1104], ["C", 0.1667, 0.6667, 0.1242], ["C", 0.3333, 0.0, 0.1242], ["C", 0.1667, 0.1667, 0.1242], ["C", 0.3333, 0.5, 0.1242], ["C", 0.5, 0.8333, 0.1242], ["C", 0.5, 0.3333, 0.1242], ["C", 0.6667, 0.6667, 0.1242], ["C", 0.8333, 0.0, 0.1242], ["C", 0.6667, 0.1667, 0.1242], ["C", 0.8333, 0.5, 0.1242], ["C", 0.0, 0.8333, 0.1242], ["C", 0.0, 0.3333, 0.1242], ["Si", 0.1667, 0.6667, 0.1656], ["Si", 0.3333, 0.0, 0.1656], ["Si", 0.1667, 0.1667, 0.1656], ["Si", 0.3333, 0.5, 0.1656], ["Si", 0.5, 0.8333, 0.1656], ["Si", 0.5, 0.3333, 0.1656], ["Si", 0.6667, 0.6667, 0.1656], ["Si", 0.8333, 0.0, 0.1656], ["Si", 0.6667, 0.1667, 0.1656], ["Si", 0.8333, 0.5, 0.1656], ["Si", 0.0, 0.8333, 0.1656], ["Si", 0.0, 0.3333, 0.1656], ["C", 1.0, 0.5, 0.1793], ["C", 0.1667, 0.8333, 0.1793], ["C", 0.0, 0.0, 0.1793], ["C", 0.1667, 0.3333, 0.1793], ["C", 0.3333, 0.6667, 0.1793], ["C", 0.3333, 0.1667, 0.1793], ["C", 0.5, 0.5, 0.1793], ["C", 0.6667, 0.8333, 0.1793], ["C", 0.5, 1.0, 0.1793], ["C", 0.6667, 0.3333, 0.1793], ["C", 0.8333, 0.6667, 0.1793], ["C", 0.8333, 0.1667, 0.1793], ["Si", 1.0, 0.5, 0.2208], ["Si", 0.1667, 0.8333, 0.2208], ["Si", 0.0, 0.0, 0.2208], ["Si", 0.1667, 0.3333, 0.2208], ["Si", 0.3333, 0.6667, 0.2208], ["Si", 0.3333, 0.1667, 0.2208], ["Si", 0.5, 0.5, 0.2208], ["Si", 0.6667, 0.8333, 0.2208], ["Si", 0.5, 1.0, 0.2208], ["Si", 0.6667, 0.3333, 0.2208], ["Si", 0.8333, 0.6667, 0.2208], ["Si", 0.8333, 0.1667, 0.2208], ["C", 0.1667, 0.6667, 0.2346], ["C", 0.3333, 0.0, 0.2346], ["C", 0.1667, 0.1667, 0.2346], ["C", 0.3333, 0.5, 0.2346], ["C", 0.5, 0.8333, 0.2346], ["C", 0.5, 0.3333, 0.2346], ["C", 0.6667, 0.6667, 0.2346], ["C", 0.8333, 0.0, 0.2346], ["C", 0.6667, 0.1667, 0.2346], ["C", 0.8333, 0.5, 0.2346], ["C", 0.0, 0.8333, 0.2346], ["C", 0.0, 0.3333, 0.2346], ["H", 0.1667, 0.6667, 0.2581], ["H", 0.3333, 0.0, 0.2581], ["H", 0.1667, 0.1667, 0.2581], ["H", 0.3333, 0.5, 0.2581], ["H", 0.5, 0.8333, 0.2581], ["H", 0.5, 0.3333, 0.2581], ["H", 0.6667, 0.6667, 0.2581], ["H", 0.8333, 0.0, 0.2581], ["H", 0.6667, 0.1667, 0.2581], ["H", 0.8333, 0.5, 0.2581], ["H", 0.0, 0.8333, 0.2581], ["H", 0.0, 0.3333, 0.2581], ["Sn", 0.8382, 0.0689, 0.8756], ["Hf", 0.2766, 0.1127, 0.7832], ["O", 0.3713, 0.6049, 0.8062], ["O", 0.5643, 0.4725, 0.8046], ["O", 0.65, 0.8293, 0.9638], ["O", 0.506, 0.7876, 0.7475], ["O", 0.9796, 0.0664, 0.8415], ["O", 0.019, 0.6789, 0.6919], ["O", 0.0099, 0.0039, 0.9646], ["O", 0.8434, 0.2159, 0.8441], ["O", 0.2041, 0.2516, 0.8003], ["Hf", 0.7672, 0.5443, 0.8249], ["O", 0.6897, 0.8816, 0.8615], ["Sn", 0.4757, 0.613, 0.7254], ["O", 0.6966, 0.0383, 0.909], ["O", 0.6873, 0.5486, 0.6825], ["Hf", 0.0033, 0.8849, 0.8361], ["O", 0.9861, 0.6759, 0.8232], ["O", 0.0193, 0.3576, 0.7808], ["O", 0.0415, 0.1596, 0.689], ["O", 0.3254, 0.6796, 0.9646], ["O", 0.39, 0.2898, 0.6895], ["Hf", 0.3793, 0.4338, 0.8212], ["O", 0.0783, 0.9264, 0.795], ["O", 0.1178, 0.4881, 0.6906], ["O", 0.1627, 0.6722, 0.7472], ["O", 0.3051, 0.0018, 0.7477], ["Hf", 0.3665, 0.9061, 0.8296], ["O", 0.5092, 0.6828, 0.6852], ["O", 0.6522, 0.5147, 0.9045], ["Hf", 0.9862, 0.2973, 0.6704], ["O", 0.5169, 0.0006, 0.9647], ["O", 0.8028, 0.7148, 0.8506], ["O", 0.4811, 0.6982, 0.9067], ["O", 0.1502, 0.5095, 0.9122], ["O", 0.8437, 0.184, 0.638], ["O", 0.3269, 0.8053, 0.867], ["O", 0.8225, 0.8354, 0.9104], ["O", 0.6723, 0.3649, 0.9644], ["Sn", 0.5402, 0.3795, 0.6592], ["Hf", 0.6622, 0.714, 0.8832], ["O", 0.7217, 0.346, 0.7989], ["O", 0.5196, 0.0636, 0.6976], ["Sn", 0.1567, 0.6562, 0.6626], ["O", 0.1587, 0.8156, 0.6372], ["Hf", 0.6461, 0.4218, 0.7646], ["O", 0.2204, 0.0164, 0.6944], ["O", 0.0268, 0.0048, 0.6367], ["O", 0.8217, 0.6985, 0.6358], ["O", 0.6766, 0.3817, 0.8548], ["Hf", 0.1784, 0.1271, 0.6656], ["Sn", 0.9724, 0.844, 0.9363], ["O", 0.1864, 0.9393, 0.8544], ["Sn", 0.3323, 0.6864, 0.772], ["Hf", 0.5497, 0.887, 0.9327], ["O", 0.1825, 0.4162, 0.8476], ["Hf", 0.8376, 0.634, 0.7151], ["O", 0.1398, 0.8188, 0.9652], ["O", 0.6333, 0.5798, 0.739], ["O", 0.503, 0.9997, 0.6368], ["O", 0.3533, 0.2736, 0.8489], ["Hf", 0.7101, 0.7475, 0.666], ["O", 0.1525, 0.3138, 0.961], ["O", 0.0079, 0.487, 0.6377], ["Hf", 0.9714, 0.309, 0.9324], ["O", 0.8959, 0.5152, 0.7467], ["O", 0.4104, 0.1062, 0.8096], ["O", 0.9893, 0.6748, 0.9193], ["O", 0.6491, 0.8401, 0.6348], ["O", 0.7179, 0.9542, 0.6853], ["O", 0.8382, 0.3597, 0.9139], ["O", 0.3347, 0.1886, 0.9654], ["O", 0.3305, 0.6819, 0.6379], ["O", 0.3412, 0.8594, 0.9218], ["Hf", 0.4924, 0.3302, 0.8794], ["O", 0.3525, 0.1963, 0.6359], ["O", 0.6671, 0.3332, 0.6368], ["O", 0.0087, 0.5001, 0.9638], ["O", 0.5689, 0.9899, 0.819], ["O", 0.424, 0.2766, 0.7586], ["Sn", 0.1821, 0.8407, 0.7173], ["O", 0.4048, 0.1785, 0.9103], ["Hf", 0.6455, 0.1942, 0.8307], ["Sn", 0.8581, 0.0208, 0.7202], ["O", 0.0054, 0.8049, 0.7412], ["O", 0.3316, 0.3731, 0.9055], ["O", 0.1422, 0.9934, 0.9135], ["O", 0.8457, 0.1828, 0.9646], ["O", 0.6393, 0.3299, 0.7261], ["Hf", 0.5184, 0.9096, 0.6735], ["O", 0.9012, 0.2703, 0.7125], ["O", 0.1546, 0.3117, 0.6396], ["O", 0.488, 0.1056, 0.864], ["O", 0.8321, 0.6692, 0.964], ["O", 0.3097, 0.7945, 0.6916], ["Hf", 0.3164, 0.9775, 0.8899], ["O", 0.2445, 0.7815, 0.7965], ["O", 0.8468, 0.8154, 0.6997], ["O", 0.2771, 0.5035, 0.744], ["O", 0.5146, 0.5198, 0.6356], ["Hf", 0.0387, 0.273, 0.8194], ["Sn", 0.3071, 0.5286, 0.8848], ["Hf", 0.441, 0.17, 0.7184], ["O", 0.004, 0.185, 0.9046], ["Hf", 0.7863, 0.4938, 0.9307], ["O", 0.4804, 0.5451, 0.8608], ["Sn", 0.232, 0.197, 0.9301], ["Hf", 0.0255, 0.711, 0.7781], ["O", 0.8085, 0.6252, 0.783], ["Hf", 0.1729, 0.6787, 0.9368], ["Hf", 0.034, 0.4346, 0.7381]]}, "structure_after_r2scan": {"lattice_angstrom": [[9.228, 5.328, 0.0], [-9.228, 5.328, 0.0], [0.0, 0.0, 45.615]], "sites_fractional": [["Si", 0.9995, 0.4957, 0.6005], ["Si", 0.1658, 0.8342, 0.6023], ["Si", 0.0012, 0.9971, 0.6001], ["Si", 0.1685, 0.332, 0.6003], ["Si", 0.3326, 0.6687, 0.6024], ["Si", 0.3361, 0.168, 0.5986], ["Si", 0.5034, 0.5014, 0.6005], ["Si", 0.6605, 0.8284, 0.6001], ["Si", 0.5014, 0.9975, 0.6018], ["Si", 0.668, 0.3303, 0.6008], ["Si", 0.8327, 0.6691, 0.601], ["Si", 0.8353, 0.1653, 0.6018], ["C", 0.1656, 0.6667, 0.5883], ["C", 0.3342, 0.9987, 0.5877], ["C", 0.1677, 0.1662, 0.5864], ["C", 0.335, 0.5018, 0.5884], ["C", 0.497, 0.8314, 0.5867], ["C", 0.5025, 0.3344, 0.5866], ["C", 0.6663, 0.666, 0.5862], ["C", 0.8321, 0.9969, 0.5881], ["C", 0.6681, 0.1643, 0.5877], ["C", 0.8337, 0.4999, 0.588], ["C", 0.001, 0.8315, 0.5867], ["C", 0.001, 0.3311, 0.5867], ["Si", 0.1665, 0.667, 0.5462], ["Si", 0.3331, 0.999, 0.5459], ["Si", 0.1666, 0.1666, 0.5453], ["Si", 0.3339, 0.501, 0.5461], ["Si", 0.4991, 0.8328, 0.5457], ["Si", 0.5007, 0.3339, 0.5454], ["Si", 0.6665, 0.6665, 0.5454], ["Si", 0.8329, 0.9994, 0.5461], ["Si", 0.667, 0.1659, 0.546], ["Si", 0.8335, 0.5001, 0.5461], ["Si", 0.0004, 0.8327, 0.5457], ["Si", 0.9999, 0.3327, 0.5456], ["C", 0.1667, 0.5, 0.5319], ["C", 0.3333, 0.8333, 0.5319], ["C", 0.1667, 1.0, 0.5319], ["C", 0.3333, 0.3333, 0.5319], ["C", 0.5, 0.6667, 0.5319], ["C", 0.5, 0.1667, 0.5319], ["C", 0.6667, 0.5, 0.5319], ["C", 0.8333, 0.8333, 0.5319], ["C", 0.6667, 1.0, 0.5319], ["C", 0.8333, 0.3333, 0.5319], ["C", 0.0, 0.6667, 0.5319], ["C", 0.0, 0.1667, 0.5319], ["Si", 0.1667, 0.5, 0.4904], ["Si", 0.3333, 0.8333, 0.4904], ["Si", 0.1667, 1.0, 0.4904], ["Si", 0.3333, 0.3333, 0.4904], ["Si", 0.5, 0.6667, 0.4904], ["Si", 0.5, 0.1667, 0.4904], ["Si", 0.6667, 0.5, 0.4904], ["Si", 0.8333, 0.8333, 0.4904], ["Si", 0.6667, 1.0, 0.4904], ["Si", 0.8333, 0.3333, 0.4904], ["Si", 0.0, 0.6667, 0.4904], ["Si", 0.0, 0.1667, 0.4904], ["C", 0.1667, 0.6667, 0.4765], ["C", 0.3333, 0.0, 0.4765], ["C", 0.1667, 0.1667, 0.4765], ["C", 0.3333, 0.5, 0.4765], ["C", 0.5, 0.8333, 0.4765], ["C", 0.5, 0.3333, 0.4765], ["C", 0.6667, 0.6667, 0.4765], ["C", 0.8333, 0.0, 0.4765], ["C", 0.6667, 0.1667, 0.4765], ["C", 0.8333, 0.5, 0.4765], ["C", 0.0, 0.8333, 0.4765], ["C", 0.0, 0.3333, 0.4765], ["Si", 0.1667, 0.6667, 0.4352], ["Si", 0.3333, 0.0, 0.4352], ["Si", 0.1667, 0.1667, 0.4352], ["Si", 0.3333, 0.5, 0.4352], ["Si", 0.5, 0.8333, 0.4352], ["Si", 0.5, 0.3333, 0.4352], ["Si", 0.6667, 0.6667, 0.4352], ["Si", 0.8333, 0.0, 0.4352], ["Si", 0.6667, 0.1667, 0.4352], ["Si", 0.8333, 0.5, 0.4352], ["Si", 0.0, 0.8333, 0.4352], ["Si", 0.0, 0.3333, 0.4352], ["C", 1.0, 0.5, 0.4215], ["C", 0.1667, 0.8333, 0.4215], ["C", 0.0, 0.0, 0.4215], ["C", 0.1667, 0.3333, 0.4215], ["C", 0.3333, 0.6667, 0.4215], ["C", 0.3333, 0.1667, 0.4215], ["C", 0.5, 0.5, 0.4215], ["C", 0.6667, 0.8333, 0.4215], ["C", 0.5, 1.0, 0.4215], ["C", 0.6667, 0.3333, 0.4215], ["C", 0.8333, 0.6667, 0.4215], ["C", 0.8333, 0.1667, 0.4215], ["Si", 1.0, 0.5, 0.38], ["Si", 0.1667, 0.8333, 0.38], ["Si", 0.0, 0.0, 0.38], ["Si", 0.1667, 0.3333, 0.38], ["Si", 0.3333, 0.6667, 0.38], ["Si", 0.3333, 0.1667, 0.38], ["Si", 0.5, 0.5, 0.38], ["Si", 0.6667, 0.8333, 0.38], ["Si", 0.5, 1.0, 0.38], ["Si", 0.6667, 0.3333, 0.38], ["Si", 0.8333, 0.6667, 0.38], ["Si", 0.8333, 0.1667, 0.38], ["C", 0.1667, 0.6667, 0.3662], ["C", 0.3333, 0.0, 0.3662], ["C", 0.1667, 0.1667, 0.3662], ["C", 0.3333, 0.5, 0.3662], ["C", 0.5, 0.8333, 0.3662], ["C", 0.5, 0.3333, 0.3662], ["C", 0.6667, 0.6667, 0.3662], ["C", 0.8333, 0.0, 0.3662], ["C", 0.6667, 0.1667, 0.3662], ["C", 0.8333, 0.5, 0.3662], ["C", 0.0, 0.8333, 0.3662], ["C", 0.0, 0.3333, 0.3662], ["H", 0.1667, 0.6667, 0.3427], ["H", 0.3333, 0.0, 0.3427], ["H", 0.1667, 0.1667, 0.3427], ["H", 0.3333, 0.5, 0.3427], ["H", 0.5, 0.8333, 0.3427], ["H", 0.5, 0.3333, 0.3427], ["H", 0.6667, 0.6667, 0.3427], ["H", 0.8333, 0.0, 0.3427], ["H", 0.6667, 0.1667, 0.3427], ["H", 0.8333, 0.5, 0.3427], ["H", 0.0, 0.8333, 0.3427], ["H", 0.0, 0.3333, 0.3427], ["Si", 0.9998, 0.5012, 0.9997], ["Si", 0.1643, 0.8352, 0.9997], ["Si", 0.9992, 0.0027, 0.9999], ["Si", 0.1603, 0.3299, 0.9988], ["Si", 0.3337, 0.6739, 0.9995], ["Si", 0.3293, 0.1703, 0.9991], ["Si", 0.4993, 0.5007, 0.0066], ["Si", 0.6632, 0.8366, 0.9987], ["Si", 0.5015, 0.0024, 0.9985], ["Si", 0.6684, 0.3385, 0.9996], ["Si", 0.8354, 0.6699, 1.0], ["Si", 0.8316, 0.1697, 0.0001], ["C", 0.1656, 0.6685, 0.0136], ["C", 0.3329, 0.0032, 0.0122], ["C", 0.1641, 0.1685, 0.014], ["C", 0.3306, 0.501, 0.0118], ["C", 0.4992, 0.8353, 0.0141], ["C", 0.499, 0.3339, 0.014], ["C", 0.6668, 0.6692, 0.013], ["C", 0.8316, 0.001, 0.0131], ["C", 0.6652, 0.1702, 0.0134], ["C", 0.835, 0.5038, 0.0138], ["C", 0.9988, 0.8363, 0.0139], ["C", 0.0002, 0.3362, 0.0139], ["Si", 0.1664, 0.6673, 0.0549], ["Si", 0.3332, 0.0003, 0.0543], ["Si", 0.1655, 0.1664, 0.055], ["Si", 0.3322, 0.4998, 0.0553], ["Si", 0.4999, 0.8343, 0.0549], ["Si", 0.4999, 0.3326, 0.0558], ["Si", 0.6672, 0.6675, 0.0556], ["Si", 0.8328, 0.0002, 0.0547], ["Si", 0.6664, 0.1671, 0.0547], ["Si", 0.8344, 0.5006, 0.055], ["Si", 0.0001, 0.8338, 0.0551], ["Si", 0.9999, 0.3335, 0.055], ["C", 0.1667, 0.5, 0.0689], ["C", 0.3333, 0.8333, 0.0689], ["C", 0.1667, 1.0, 0.0689], ["C", 0.3333, 0.3333, 0.0689], ["C", 0.5, 0.6667, 0.0689], ["C", 0.5, 0.1667, 0.0689], ["C", 0.6667, 0.5, 0.0689], ["C", 0.8333, 0.8333, 0.0689], ["C", 0.6667, 1.0, 0.0689], ["C", 0.8333, 0.3333, 0.0689], ["C", 0.0, 0.6667, 0.0689], ["C", 0.0, 0.1667, 0.0689], ["Si", 0.1667, 0.5, 0.1104], ["Si", 0.3333, 0.8333, 0.1104], ["Si", 0.1667, 1.0, 0.1104], ["Si", 0.3333, 0.3333, 0.1104], ["Si", 0.5, 0.6667, 0.1104], ["Si", 0.5, 0.1667, 0.1104], ["Si", 0.6667, 0.5, 0.1104], ["Si", 0.8333, 0.8333, 0.1104], ["Si", 0.6667, 1.0, 0.1104], ["Si", 0.8333, 0.3333, 0.1104], ["Si", 0.0, 0.6667, 0.1104], ["Si", 0.0, 0.1667, 0.1104], ["C", 0.1667, 0.6667, 0.1242], ["C", 0.3333, 0.0, 0.1242], ["C", 0.1667, 0.1667, 0.1242], ["C", 0.3333, 0.5, 0.1242], ["C", 0.5, 0.8333, 0.1242], ["C", 0.5, 0.3333, 0.1242], ["C", 0.6667, 0.6667, 0.1242], ["C", 0.8333, 0.0, 0.1242], ["C", 0.6667, 0.1667, 0.1242], ["C", 0.8333, 0.5, 0.1242], ["C", 0.0, 0.8333, 0.1242], ["C", 0.0, 0.3333, 0.1242], ["Si", 0.1667, 0.6667, 0.1656], ["Si", 0.3333, 0.0, 0.1656], ["Si", 0.1667, 0.1667, 0.1656], ["Si", 0.3333, 0.5, 0.1656], ["Si", 0.5, 0.8333, 0.1656], ["Si", 0.5, 0.3333, 0.1656], ["Si", 0.6667, 0.6667, 0.1656], ["Si", 0.8333, 0.0, 0.1656], ["Si", 0.6667, 0.1667, 0.1656], ["Si", 0.8333, 0.5, 0.1656], ["Si", 0.0, 0.8333, 0.1656], ["Si", 0.0, 0.3333, 0.1656], ["C", 1.0, 0.5, 0.1793], ["C", 0.1667, 0.8333, 0.1793], ["C", 0.0, 0.0, 0.1793], ["C", 0.1667, 0.3333, 0.1793], ["C", 0.3333, 0.6667, 0.1793], ["C", 0.3333, 0.1667, 0.1793], ["C", 0.5, 0.5, 0.1793], ["C", 0.6667, 0.8333, 0.1793], ["C", 0.5, 1.0, 0.1793], ["C", 0.6667, 0.3333, 0.1793], ["C", 0.8333, 0.6667, 0.1793], ["C", 0.8333, 0.1667, 0.1793], ["Si", 1.0, 0.5, 0.2208], ["Si", 0.1667, 0.8333, 0.2208], ["Si", 0.0, 0.0, 0.2208], ["Si", 0.1667, 0.3333, 0.2208], ["Si", 0.3333, 0.6667, 0.2208], ["Si", 0.3333, 0.1667, 0.2208], ["Si", 0.5, 0.5, 0.2208], ["Si", 0.6667, 0.8333, 0.2208], ["Si", 0.5, 1.0, 0.2208], ["Si", 0.6667, 0.3333, 0.2208], ["Si", 0.8333, 0.6667, 0.2208], ["Si", 0.8333, 0.1667, 0.2208], ["C", 0.1667, 0.6667, 0.2346], ["C", 0.3333, 0.0, 0.2346], ["C", 0.1667, 0.1667, 0.2346], ["C", 0.3333, 0.5, 0.2346], ["C", 0.5, 0.8333, 0.2346], ["C", 0.5, 0.3333, 0.2346], ["C", 0.6667, 0.6667, 0.2346], ["C", 0.8333, 0.0, 0.2346], ["C", 0.6667, 0.1667, 0.2346], ["C", 0.8333, 0.5, 0.2346], ["C", 0.0, 0.8333, 0.2346], ["C", 0.0, 0.3333, 0.2346], ["H", 0.1667, 0.6667, 0.2581], ["H", 0.3333, 0.0, 0.2581], ["H", 0.1667, 0.1667, 0.2581], ["H", 0.3333, 0.5, 0.2581], ["H", 0.5, 0.8333, 0.2581], ["H", 0.5, 0.3333, 0.2581], ["H", 0.6667, 0.6667, 0.2581], ["H", 0.8333, 0.0, 0.2581], ["H", 0.6667, 0.1667, 0.2581], ["H", 0.8333, 0.5, 0.2581], ["H", 0.0, 0.8333, 0.2581], ["H", 0.0, 0.3333, 0.2581], ["Sn", 0.8579, 0.0364, 0.8801], ["Hf", 0.2718, 0.0597, 0.7879], ["O", 0.3594, 0.5308, 0.8051], ["O", 0.5609, 0.4297, 0.8082], ["O", 0.6543, 0.8301, 0.9635], ["O", 0.5039, 0.7454, 0.7515], ["O", 0.99, 0.0238, 0.8471], ["O", 0.0109, 0.6586, 0.6918], ["O", 0.0124, 0.0079, 0.9636], ["O", 0.8466, 0.1721, 0.846], ["O", 0.2025, 0.1981, 0.8055], ["Hf", 0.7589, 0.4906, 0.8277], ["O", 0.689, 0.8683, 0.8627], ["Sn", 0.4797, 0.5787, 0.7281], ["O", 0.7248, 0.0385, 0.9119], ["O", 0.6809, 0.5168, 0.6844], ["Hf", 0.0009, 0.8353, 0.8425], ["O", 0.9797, 0.6309, 0.8281], ["O", 0.0252, 0.3232, 0.7838], ["O", 0.0608, 0.1168, 0.6841], ["O", 0.3271, 0.6817, 0.9639], ["O", 0.3845, 0.227, 0.689], ["Hf", 0.3717, 0.3777, 0.8269], ["O", 0.0698, 0.877, 0.8004], ["O", 0.0881, 0.44, 0.691], ["O", 0.1547, 0.6229, 0.752], ["O", 0.2983, 0.9462, 0.7518], ["Hf", 0.3625, 0.8436, 0.8375], ["O", 0.5057, 0.6504, 0.6878], ["O", 0.674, 0.5303, 0.9076], ["Hf", 0.0172, 0.2687, 0.6648], ["O", 0.5128, 0.9942, 0.9637], ["O", 0.7875, 0.6723, 0.8504], ["O", 0.4962, 0.693, 0.9091], ["O", 0.1496, 0.4979, 0.9142], ["O", 0.8522, 0.1742, 0.6376], ["O", 0.3136, 0.6838, 0.8639], ["O", 0.8567, 0.8507, 0.9042], ["O", 0.674, 0.3647, 0.9648], ["Sn", 0.5302, 0.3509, 0.6601], ["Hf", 0.661, 0.6994, 0.883], ["O", 0.7013, 0.2838, 0.8017], ["O", 0.5067, 0.0138, 0.6986], ["Sn", 0.1415, 0.6289, 0.664], ["O", 0.1669, 0.8407, 0.6394], ["Hf", 0.6232, 0.361, 0.7687], ["O", 0.207, 0.9634, 0.7001], ["O", 0.0195, 0.9979, 0.6355], ["O", 0.8247, 0.6858, 0.6362], ["O", 0.6643, 0.3345, 0.8581], ["Hf", 0.1829, 0.0362, 0.6623], ["Sn", 0.9866, 0.8486, 0.936], ["O", 0.1896, 0.8806, 0.8594], ["Sn", 0.3291, 0.6408, 0.7758], ["Hf", 0.5553, 0.8855, 0.9324], ["O", 0.1817, 0.3666, 0.8503], ["Hf", 0.8301, 0.5788, 0.719], ["O", 0.1453, 0.8211, 0.9639], ["O", 0.6319, 0.5366, 0.7423], ["O", 0.5023, 0.9852, 0.6374], ["O", 0.3599, 0.2258, 0.858], ["Hf", 0.6998, 0.7105, 0.6658], ["O", 0.1442, 0.319, 0.9626], ["O", 0.0045, 0.4806, 0.6367], ["Hf", 0.9597, 0.303, 0.9327], ["O", 0.8949, 0.449, 0.7364], ["O", 0.4048, 0.0611, 0.8146], ["O", 0.9985, 0.6797, 0.9182], ["O", 0.6326, 0.8064, 0.6356], ["O", 0.7125, 0.9238, 0.6832], ["O", 0.8386, 0.362, 0.9127], ["O", 0.3301, 0.1955, 0.9644], ["O", 0.3252, 0.6805, 0.639], ["O", 0.3427, 0.8542, 0.9165], ["Hf", 0.5122, 0.3436, 0.886], ["O", 0.3445, 0.1769, 0.6351], ["O", 0.6629, 0.3203, 0.6365], ["O", 0.0003, 0.4999, 0.9629], ["O", 0.5532, 0.9335, 0.8183], ["O", 0.4055, 0.2221, 0.7615], ["Sn", 0.1734, 0.7875, 0.7222], ["O", 0.4612, 0.1875, 0.9127], ["Hf", 0.6361, 0.1324, 0.8335], ["Sn", 0.8812, 0.9923, 0.7083], ["O", 0.9912, 0.7461, 0.745], ["O", 0.3383, 0.3701, 0.9092], ["O", 0.1597, 0.0128, 0.915], ["O", 0.8401, 0.1823, 0.9652], ["O", 0.6237, 0.2801, 0.7295], ["Hf", 0.503, 0.8689, 0.6713], ["O", 0.9212, 0.1812, 0.7226], ["O", 0.1701, 0.327, 0.6364], ["O", 0.486, 0.0196, 0.8663], ["O", 0.8398, 0.6775, 0.9637], ["O", 0.2969, 0.7495, 0.6931], ["Hf", 0.3309, 0.0079, 0.8925], ["O", 0.2433, 0.7351, 0.8012], ["O", 0.8414, 0.7905, 0.7025], ["O", 0.2751, 0.4645, 0.7428], ["O", 0.5189, 0.5048, 0.6371], ["Hf", 0.0381, 0.231, 0.8223], ["Sn", 0.3076, 0.5209, 0.8856], ["Hf", 0.4299, 0.1172, 0.7209], ["O", 0.0222, 0.1825, 0.909], ["Hf", 0.8015, 0.4978, 0.9335], ["O", 0.4823, 0.5173, 0.8634], ["Sn", 0.2015, 0.2025, 0.9337], ["Hf", 0.0325, 0.6778, 0.7846], ["O", 0.8158, 0.5477, 0.7835], ["Hf", 0.1796, 0.6778, 0.9351], ["Hf", 0.0396, 0.3846, 0.7404]]}, "definitions": "The barrier for holes is the channel's valence edge less the insulator's, and that for electrons is the insulator's conduction edge less the channel's. By our own rule, the glass's valence edge passes over one filled level for every 20 anions, which in oxides usually puts it 0.2 to 0.7 eV under the highest, and with nitrogen can put it further. Its conduction edge passes over up to as many empty levels that are spread over fewer than ten atoms.", "run_times": ["r²SCAN and HSE06 on the channel's crystal (8 atoms): 8 s on 16 vCPUs (Intel Xeon).", "melt, quench and vibrations of the glass with PET-MAD, 6 runs (102 atoms): 1,607 to 2,035 s each on 4 vCPUs (AMD EPYC).", "r²SCAN relaxation of the glass in the DFT code, 6 runs (102 atoms): 215 to 489 s each on 16 vCPUs (AMD EPYC, Intel Xeon).", "levels of the glass in the DFT code, once with HSE06 and twice with dielectric-dependent PBE0, 6 runs (102 atoms): 404 to 1,233 s each on 16 vCPUs (AMD EPYC, Intel Xeon).", "melt and quench of the insulator on the channel with PET-MAD, 10 runs (279 atoms): 1,294 to 2,071 s each on 16 vCPUs (AMD EPYC).", "r²SCAN relaxation of the stack in the DFT code, 10 runs (375 atoms): 292 to 770 s each on 16 vCPUs (AMD EPYC, Intel Xeon)."]}